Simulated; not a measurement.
{"formula": "Au2GaBi", "space_group": "C2/m", "property": "Mössbauer parameters", "of": {"nucleus": "197Au"}, "method": {"name": "r²SCAN", "program": "dft", "known_error": "Those of linear gold(I) were 11 to 38% too small, and those of square-planar gold(III) up to 1.9 mm/s off, most of all where the measured one is near zero."}, "notes": ["Spin–orbit coupling is left out, which can move the gradients at and beside Au and Bi. In our tests it moved some heavy elements' by next to nothing, and Bi's in Bi₂Se₃ by over half.", "The line was fitted to shifts from −1.47 to +2.45 mm/s, so one outside that range may be further off."], "values": {"sites": {"Au": {"isomer_shift_mm_per_s": null, "quadrupole_splitting_mm_per_s": 0.64, "Vzz_1e21_V_per_m2": 5.97, "asymmetry": 0.24, "Vzz_axis": "along b"}}}, "structure": {"cell": {"a": 7.595, "b": 3.73, "c": 6.389, "beta": 106.42}, "sites": [["Au", "4i", 0.2631, 0, 0.8038], ["Ga", "2a", 0, 0, 0], ["Bi", "2d", 0, 0.5, 0.5]], "relaxed_in": "r²SCAN", "starting_structure": "a calculated one from the Alexandria database"}, "ground_state": {"method": "r²SCAN", "program": "dft", "energy_above_hull_meV_per_atom": 62, "magnetic_order": "none"}, "notes_on_the_results": {"notes": ["The parameters are for atoms at rest. Velocities are for the γ ray of 77.3 keV. The splitting has the sign of eQVzz, for the ground level's tabulated quadrupole moment Q of +547 mb (Stone, IAEA, INDC(NDS)-0833, 2021).", "At Au the isomer shift comes out as +3.89 mm/s.", "By Löwdin's projections in the DFT code, Au's d orbitals hold 9.63 electrons, and dxy + dx²−y² − (dxz + dyz)/2 − dz² is −0.01, with z along the axis of Vzz. These counts move charge from anions to cations, so they compare only between sites with like neighbours, and to about 0.03 electron. A positive imbalance makes Vzz more positive, but uneven p orbitals, which aren't counted, often outweigh it.", "The isomer shift is against a source in Pt, from the density at the nucleus by a straight line that is fitted to the measured shifts of 12 sites. It misses those by nearly a fifth of their range, so the shift isn't given as a value."]}, "run_times": {"this_property": ["r²SCAN single point with electric field gradients (4 atoms, 12,960 k-points): 2.5 min on 16 vCPUs (Intel Xeon).", "r²SCAN single point with electric field gradients on a coarser k-mesh as a check (4 atoms, 4,608 k-points): 2.3 min on 4 vCPUs (Intel Xeon).", "r²SCAN single point (4 atoms, 2,592 k-points): 18 s on 16 vCPUs (Intel Xeon).", "Together these used 54 vCPU-minutes."]}}